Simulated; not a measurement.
{"formula": "Nd4PdO7", "space_group": "P-1", "property": "refractive index and optical absorption", "method": {"name": "r²SCAN by independent particles, moved to HSE06's gap, without excitons, local fields, phonons or spin–orbit coupling", "program": "our DFT code"}, "notes": ["The 4f electrons of Nd are held in the core, so every transition from or to them is missing, and the real crystal can absorb light below these onsets.", "If this gap lies between the filled and the empty d levels of Pd, excitations within that shell can absorb light far below it.", "The onsets share the error of HSE06's gap. We have no test on such crystals, and in our tests on nine compounds of Pd, Pt or Ir without moments, none an oxide, fluoride or chloride, HSE06 missed the measured gap by 0.3 eV on average, either way.", "Coordinates of k are in the reciprocal axes of the conventional cell.", "The remaining notes are on the crystal's structure and ground state.", "Nd is calculated as trivalent, with its 4f electrons held in the core, so their moment and levels are left out. Its PAW file is pslibrary's, regenerated with an added f projector that was set by agreement with VASP.", "In our tests on compounds of Rh, Ir, Pd, Pt or Au with oxygen or a halogen, the gap in r²SCAN was typically 30 to 50% narrower than HSE06's, which may itself be too wide."], "structure": {"cell": {"a": 6.978, "b": 7.308, "c": 7.952, "alpha": 69.51, "beta": 71.87, "gamma": 84.02}, "sites": [["Nd", "2i", 0.2098, 0.6052, 0.2688], ["Nd", "2i", 0.2073, 0.6284, 0.7853], ["Nd", "2i", 0.3323, 0.172, 0.6218], ["Nd", "2i", 0.3625, 0.142, 0.1447], ["Pd", "1a", 0, 0, 0], ["Pd", "1b", 0, 0, 0.5], ["O", "2i", 0.0499, 0.9355, 0.2576], ["O", "2i", 0.1529, 0.4163, 0.0958], ["O", "2i", 0.1553, 0.4599, 0.5998], ["O", "2i", 0.2603, 0.8603, 0.9187], ["O", "2i", 0.2925, 0.9268, 0.4925], ["O", "2i", 0.4392, 0.3399, 0.2982], ["O", "2i", 0.4917, 0.2111, 0.8241]], "relaxed_in": "r²SCAN", "starting_structure": "a calculated one from the Materials Project"}, "values": {"refractive_index_at_long_wavelengths": 2.14, "electronic_permittivity": 4.59, "refractive_index_at_589_nm": 2.23, "refractive_index_at_589_nm_by_polarisation": {"at 28° from b": 2.07, "at 26° from a": 2.22, "along c": 2.37}, "birefringence_at_long_wavelengths": 0.217, "birefringence_at_589_nm": 0.306, "abbe_number": 14, "onset_of_direct_absorption_at_1_per_μm_eV": 2.85, "onset_above_band_gap_eV": 0.18, "onset_of_direct_absorption_at_10_per_μm_eV": 4.2, "direct_absorption_at_589_nm_per_μm": 0, "efficiency_of_an_ideal_solar_cell_0.5_μm_thick_by_direct_absorption_percent": 6.1}, "ground_state": {"method": "r²SCAN", "program": "our DFT code", "energy_above_hull_meV_per_atom": 4, "magnetic_order_without_4f_moments": "none"}, "notes_on_the_results": {"notes": ["Every transition is moved up by 1.37 eV, which makes the least direct gap 2.77 eV, as in HSE06. The band gap in HSE06 is 2.67 eV, and without phonons nothing is absorbed between the two.", "The transition across r²SCAN's least direct gap, at the zone-boundary point k = (0, 0.5, 0), is forbidden or nearly so: its Kane energy 2|p|²/m is under 0.01 eV. No transition at that point up to 3.0 eV higher has a mean Kane energy of 1 eV.", "Some polarisation reaches 1 per μm at 2.80 eV, and at 3.74 eV all of them do, a spread of 0.94 eV. The first polarisation lies at 3° from c and the last at 34° from b, 85° apart.", "Sunlight (AM1.5G) offers 4.3 mA/cm² above the band gap of 2.67 eV, of which a film 500 nm thick on a mirror, with no reflection at its front, absorbs 2.8 by direct transitions. With only the radiative loss of a perfect absorber with that gap, a film's efficiency would be 6.1%."], "on_the_method": {"known_error": "We have no test with 4f electrons held in the core, and in our tests on 54 other crystals with direct gaps over 1.2 eV, it missed the refractive index measured below the gap by 3% on average."}}, "run_times": {"this_property": ["Our DFT code, HSE06 single point with band energies (24 atoms, 45 k-points, bands at 10 k-points): 7.7 min on 32 vCPUs (AMD EPYC).", "Our DFT code, r²SCAN single point with independent-particle optics, 2 runs (24 atoms, 48 k-points): 21 s (1 k-point for the optics, 82 empty bands) and 5.0 min (126 empty bands) on 16 vCPUs (AMD EPYC).", "Together these used 5.5 vCPU-hours."]}}